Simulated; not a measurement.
{"formula": "CdTe", "space_group": "F-43m", "property": "infrared spectrum", "method": {"name": "r²SCAN+rVV10, from the harmonic vibrations at Γ and the Born charges, with the response to a field in r²SCAN", "program": "dft", "known_error": "In our tests of r²SCAN on 200 measured infrared and Raman lines of 41 crystals, half of the frequencies were within 1.6% and nine in ten within 7%, soft ones worst, but no intensity was compared with a measurement."}, "notes": ["By symmetry, the optical modes are T2, seen in both Raman and infrared spectra.", "The lines are at their harmonic, transverse frequencies. Stability away from Γ wasn't calculated. Intensities are areas, averaged over directions and for a mole of the formula as it's written. A relative one has the largest as 100. Only the main shares of the kinetic energy are given.", "The values leave out spin–orbit coupling.", "The remaining notes are on the crystal's structure and ground state.", "Without spin–orbit coupling, a narrow gap in r²SCAN+rVV10 of a compound of Sb, Te, Hg or Tl can be too wide as well as too narrow.", "With spin–orbit coupling a gap in r²SCAN+rVV10 is usually too narrow, so it needn't be nearer the real one than the gap without."], "structure": {"cell": {"a": 6.52}, "sites": [["Cd", "4a", 0, 0, 0], ["Te", "4c", 0.25, 0.25, 0.25]], "relaxed_in": "r²SCAN+rVV10", "starting_structure": "a measured one from the Crystallography Open Database"}, "values": {"infrared_active_lines": 1, "strongest_line_cm-1": 140, "its_intensity_km_per_mol": 241, "total_intensity_km_per_mol": 241, "highest_polar_longitudinal_frequency_cm-1": 166, "lines": [{"frequency_cm-1": 140, "symmetry": "T2", "relative_intensity": 100, "raman_active": true, "kinetic_energy": "Cd 53%, Te 47%"}]}, "measured": ["The measured highest Raman-active phonon that isn't an LO mode is 141 cm⁻¹, at room temperature, by Raman scattering, on a film (Kosyak et al., Journal of Alloys and Compounds, 2016).", "A measured frequency includes anharmonicity, which a harmonic one leaves out, and a mode that the measurement doesn't see can lie higher.", "Measured: zone-centre LO phonon 171 cm⁻¹ (bulk, unstrained, Raman).", "Measured: zone-centre LO phonon 168 cm⁻¹ (zincblende, 300 K, FIR reflectivity and Raman).", "Measured: zone-centre LO phonon 21 meV (zincblende, approximate)."], "ground_state": {"method": "r²SCAN+rVV10", "program": "dft", "energy_above_hull_meV_per_atom": 0, "magnetic_order": "none"}, "notes_on_the_results": {"notes": ["The Born charges, as means over directions and each element's atoms, are 2.22 for Cd and −2.22 for Te. A flat surface's strongest phonon polariton, at which the permittivity is −1, lies at 163 cm⁻¹."]}, "run_times": {"this_property": ["r²SCAN+rVV10 finite-difference Γ-point phonons with their ground state (2 atoms, 7×7×7 k-mesh): 24 s on 4 vCPUs (Intel Xeon).", "r²SCAN DFPT permittivity and Born charges with their ground state (2 atoms, 7×7×7 k-mesh, 10×10×10 k-mesh for the field's response in a reduced basis): 59 s on 4 vCPUs (Intel Xeon).", "Together these used 5.5 vCPU-minutes."]}}